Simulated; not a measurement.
{"formula": "Cs2NaAcCl6", "space_group": "P2_1/c", "property": "electric field gradients and quadrupole couplings", "method": {"name": "r²SCAN+rVV10", "program": "dft", "known_error": "In our tests on 74 crystals, 83 quadrupole couplings of various elements lay typically 10% from the measured ones, and within 25% four times in five, though small ones can be far off."}, "notes": ["The gradients are for atoms at rest. Vzz is the tensor's principal value of largest size. A coupling is the size of eQVzz/h, for the isotope's tabulated quadrupole moment Q (Stone, IAEA, INDC(NDS)-0833, 2021). A site's number counts its element's sites in the structure's order.", "We haven't compared a gradient at Ac with measurement, so the known error doesn't cover it.", "The values leave out spin–orbit coupling.", "The remaining notes are on the crystal's structure and ground state.", "The gap of a halide in r²SCAN+rVV10 is typically 25 to 35% too narrow, by our tests."], "caution": "Some of these results are doubtful; see the notes after them.", "structure": {"cell": {"a": 7.762, "b": 7.809, "c": 13.485, "beta": 124.79}, "sites": [["Cs", "4e", 0.241, 0.0379, 0.7492], ["Na", "2a", 0, 0, 0], ["Ac", "2d", 0.5, 0, 0.5], ["Cl", "4e", 0.177, 0.2163, 0.4709], ["Cl", "4e", 0.2564, 0.7062, 0.4722], ["Cl", "4e", 0.3004, 0.0052, 0.2448]], "relaxed_in": "r²SCAN+rVV10", "starting_structure": "a calculated one from the Alexandria database"}, "values": {"sites": {"Cs": {"Vzz_1e21_V_per_m2": 3.02, "asymmetry": 0.67, "isotope": "133Cs", "quadrupole_coupling_size_MHz": 0.25, "highest_NQR_line_MHz": 0.051}, "Na": {"Vzz_1e21_V_per_m2": 0.052, "asymmetry": 0.69, "isotope": "23Na", "quadrupole_coupling_size_MHz": 0.13, "highest_NQR_line_MHz": 0.07}, "Ac": {"Vzz_1e21_V_per_m2": 1.74, "asymmetry": 0.83}, "Cl1": {"Vzz_1e21_V_per_m2": 1.53, "asymmetry": 0.51, "Vzz_axis": "towards a neighbouring Ac", "isotope": "35Cl", "quadrupole_coupling_size_MHz": 3.02, "highest_NQR_line_MHz": 1.58}, "Cl2": {"Vzz_1e21_V_per_m2": 1.57, "asymmetry": 0.46, "Vzz_axis": "towards a neighbouring Ac", "isotope": "35Cl", "quadrupole_coupling_size_MHz": 3.1, "highest_NQR_line_MHz": 1.61}, "Cl3": {"Vzz_1e21_V_per_m2": 1.5, "asymmetry": 0.15, "Vzz_axis": "along its bonds to Ac and Na", "isotope": "35Cl", "quadrupole_coupling_size_MHz": 2.96, "highest_NQR_line_MHz": 1.49}}}, "ground_state": {"method": "r²SCAN+rVV10", "program": "dft", "energy_above_hull_meV_per_atom": 41, "magnetic_order": "none"}, "notes_on_the_results": {"notes": ["By Löwdin's projections, Cl1's p orbital along the axis of Vzz holds 1.81 electrons, and the two across it 1.84 each on average; Cl2's p orbital along the axis of Vzz holds 1.81 electrons, and the two across it 1.84 each on average; Cl3's p orbital along the axis of Vzz holds 1.81 electrons, and the two across it 1.84 each on average. These counts move charge from anions to cations, so they compare only between sites with like neighbours, and to about 0.03 electron. In our tests an imbalance of under 0.2 electron followed the gradient poorly.", "Where the asymmetry is near 1, Vzz's sign and axis say little."]}, "run_times": {"this_property": ["r²SCAN+rVV10 single point with electric field gradients (20 atoms, 75 k-points): 33 s on 16 vCPUs (Intel Xeon).", "r²SCAN+rVV10 single point (20 atoms, 75 k-points): 34 s on 16 vCPUs (Intel Xeon).", "Together these used 18 vCPU-minutes."]}}